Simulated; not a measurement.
{"formula": "Ag3Zn12Al", "space_group": "P4/mmm", "property": "relaxed structure and formation energy", "method": {"name": "r²SCAN", "program": "dft", "known_error": "On alloys and other crystals with few anions or none in our tests, it missed measured formation enthalpies by 0.05 eV per atom and volumes by 1.5% on average. Its competing phases and elements may have used any of our builds. Put on one zero, their energies agreed within 0.13 meV per atom in nine of ten, but about one magnetic run in fifty ended in another state."}, "notes": ["A learned potential took the relaxation's first steps, and DFT finished it. No distortion of lower symmetry was looked for, except any that an order of spins or orbitals brings, so the crystal may be unstable against one.", "The hull is built from a list of measured and predicted phases of these elements, in the same method. Most of those were relaxed by a learned potential and then loosely by DFT, which in a few left the potential's cell as it was.", "In our tests the cohesive energies of 22 transition metals missed by 0.4 eV per atom on average, and a compound carries its elements' errors in proportion.", "The states at the Fermi level are averaged over about 0.1 eV.", "A label such as Ag1 counts that element's sites, in the structure's order.", "The formation energy is relative to fcc Ag, hcp Zn and fcc Al.", "Our list of phases has no other structure of this formula, so none was compared."], "structure": {"cell": {"a": 3.881, "c": 15.766}, "sites": [["Ag", "1a", 0, 0, 0], ["Ag", "2g", 0, 0, 0.2502], ["Zn", "1c", 0.5, 0.5, 0], ["Zn", "1d", 0.5, 0.5, 0.5], ["Zn", "2h", 0.5, 0.5, 0.2484], ["Zn", "4i", 0, 0.5, 0.1246], ["Zn", "4i", 0, 0.5, 0.3775], ["Al", "1b", 0, 0, 0.5]], "relaxed_in": "r²SCAN", "before_relaxation": {"source": "a calculated one from the Alexandria database", "space_group": "P4/mmm", "cell": {"a": 3.949, "c": 16}, "sites": [["Ag", "1a", 0, 0, 0], ["Ag", "2g", 0, 0, 0.2514], ["Zn", "1c", 0.5, 0.5, 0], ["Zn", "1d", 0.5, 0.5, 0.5], ["Zn", "2h", 0.5, 0.5, 0.2511], ["Zn", "4i", 0, 0.5, 0.1258], ["Zn", "4i", 0, 0.5, 0.3786], ["Al", "1b", 0, 0, 0.5]]}}, "values": {"formation_energy_eV_per_atom": 0.019, "energy_above_hull_meV_per_atom": 52, "cohesive_energy_eV_per_atom": 1.85, "band_gap_eV": 0.0, "states_at_fermi_level_per_eV_per_atom": 0.3, "unenhanced_sommerfeld_coefficient_mJ_per_K2_per_mol_of_atoms": 0.71, "density_g_per_cm3": 7.94, "volume_Å3_per_atom": 14.84, "magnetic_order": "none", "dimensions_of_bonding": 3, "is_polar": false, "nearest_neighbours_Å": {"Ag–Zn": 2.74, "Zn–Al": 2.74, "Zn–Zn": 2.74}, "neighbours": {"Ag1 and Ag2": "12 Zn at 2.74 to 2.79 Å [cuboctahedron]", "Zn1 and Zn3": "4 Ag at 2.74 Å and 8 Zn at 2.75 to 2.81 Å [cuboctahedron]", "Zn2": "8 Zn at 2.74 Å and 4 Al at 2.74 Å [cuboctahedron]", "Zn4": "8 Zn (4 at 2.74, 2 at 2.75 and 2 at 2.76 Å) and 4 Ag (2 at 2.76 and 2 at 2.77 Å) [cuboctahedron]", "Zn5": "8 Zn (6 at 2.74 and 2 at 2.81 Å), 2 Al at 2.74 Å and 2 Ag at 2.79 Å [cuboctahedron]", "Al": "12 Zn at 2.74 Å [cuboctahedron]"}, "shortest_distances_of_other_pairs_Å": {"Ag–Ag": 3.88, "Al–Al": 3.88, "Ag–Al": 3.94}, "lowest_mixture_of_other_formulas": [{"formula": "AgZn5", "space_group": "P-62m", "share_of_atoms": 0.75, "formation_energy_eV_per_atom": -0.032, "structure_is_from": "OQMD"}, {"formula": "AgZn2", "space_group": "Fd-3m", "share_of_atoms": 0.188, "formation_energy_eV_per_atom": -0.048, "structure_is_by_analogy": true}, {"formula": "Al", "share_of_atoms": 0.062}], "energy_above_that_mixture_meV_per_atom": 52}, "notes_on_the_results": {"notes": ["No lower state came from starting with parallel spins."]}, "run_times": {"relaxation_and_ground_state": ["The learned potential PET-MAD, first guess at the structure, which DFT may not use (16 atoms): 13 s on 4 vCPUs (Intel Xeon).", "r²SCAN single point, 2 runs (16 atoms): 8 s (243 k-points, light settings) and 16 s (36 k-points, spin-polarised) on 4 vCPUs (AMD EPYC).", "r²SCAN single point, 3 runs (16 atoms): from 9 s (243 k-points, spin-polarised, light settings) to 16 s (864 k-points) on 16 vCPUs (AMD EPYC), summing to 35 s.", "r²SCAN relaxation (16 atoms, 196 k-points, 4 steps): 17 s on 16 vCPUs (AMD EPYC).", "r²SCAN single point with band energies (16 atoms, 196 k-points, bands at 111 k-points): 17 s on 16 vCPUs (AMD EPYC).", "Together these used 21 vCPU-minutes."]}}